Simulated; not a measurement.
{"formula": "C9H8N2", "space_group": "Pc", "property": "effective masses", "method": {"name": "r²SCAN+rVV10 without spin–orbit coupling or phonons, as the bare bands' conductivity masses, averaged over each edge's carriers at 300 K", "program": "The DFT code and BoltzTraP2 26.3.1"}, "notes": ["A carrier's mass is the harmonic mean over directions.", "The distance to the next band is the least at one k-point, among the states within 0.1 eV of the edge.", "A density-of-states mass gives the effective density of states at 300 K, and can lie under the conductivity mass where a band isn't parabolic.", "Values are capped at 50 mₑ. A heavier mass is only rough, and the interpolation's noise can make it far too light.", "Coordinates of k are in the reciprocal axes of the conventional cell.", "The remaining notes are on the crystal's structure and ground state.", "In a crystal of molecules, the gap in r²SCAN+rVV10 was typically 35 to 45% narrower than by G₀W₀ in our tests."], "structure": {"cell": {"a": 9.399, "b": 12.28, "c": 6.699, "beta": 101.08}, "sites": [["C", "2a", 0, 0.0163, 0], ["C", "2a", 0.0543, 0.1761, 0.9044], ["C", "2a", 0.0958, 0.3469, 0.7247], ["C", "2a", 0.1466, 0.2666, 0.8695], ["C", "2a", 0.1861, 0.4304, 0.6858], ["C", "2a", 0.2897, 0.2736, 0.9768], ["C", "2a", 0.3293, 0.4351, 0.7899], ["C", "2a", 0.3804, 0.3565, 0.9357], ["C", "2a", 0.408, 0.1169, 0.4661], ["C", "2a", 0.5017, 0.0446, 0.9464], ["C", "2a", 0.5473, 0.1267, 0.4301], ["C", "2a", 0.5898, 0.3263, 0.4664], ["C", "2a", 0.628, 0.2244, 0.3989], ["C", "2a", 0.6679, 0.4188, 0.4358], ["C", "2a", 0.7461, 0.2183, 0.2992], ["C", "2a", 0.7858, 0.4118, 0.3384], ["C", "2a", 0.8241, 0.3111, 0.2693], ["C", "2a", 0.9055, 0.1654, 0.8521], ["H", "2a", 0.0059, 0.0653, 0.5612], ["H", "2a", -0.0143, 0.3422, 0.6391], ["H", "2a", 0.1458, 0.4916, 0.5721], ["H", "2a", 0.2839, 0.0278, 0.9953], ["H", "2a", 0.3287, 0.2138, 0.0937], ["H", "2a", 0.3273, 0.1769, 0.4825], ["H", "2a", 0.3994, 0.5001, 0.7579], ["H", "2a", 0.4912, 0.3596, 0.02], ["H", "2a", 0.5108, 0.1322, 0.9472], ["H", "2a", 0.4994, 0.333, 0.5449], ["H", "2a", 0.6379, 0.4968, 0.4907], ["H", "2a", 0.7756, 0.1402, 0.2436], ["H", "2a", 0.7701, 0.0288, 0.905], ["H", "2a", 0.8221, 0.2205, 0.7796], ["H", "2a", 0.8474, 0.4841, 0.3171], ["H", "2a", 0.9155, 0.3043, 0.1929], ["N", "2a", 0.1116, 0.0814, 0.9979], ["N", "2a", 0.3815, 0.0079, 0.4752], ["N", "2a", 0.604, 0.0238, 0.418], ["N", "2a", 0.8737, 0.0638, 0.914]], "relaxed_in": "r²SCAN+rVV10", "starting_structure": "a measured one from the Crystallography Open Database"}, "values": {"electron_mass_mₑ": 8.4, "electron_masses_by_direction_mₑ": {"at 11° from a": 4.0, "at 11° from the normal to the ab plane": 17, "along b": 22}, "electron_density_of_states_mass_mₑ": 8.1, "effective_density_of_conduction_states_at_300_K_per_cm3": 5.8e+20, "conduction_bottom_at": "zone-boundary point k = (0, 0.5, 0)", "distance_to_the_next_conduction_band_eV": 0.0, "hole_mass_mₑ": 7.0, "hole_masses_by_direction_mₑ": {"along c": 2.7, "along b": 17, "normal to the bc plane": "over 50"}, "hole_density_of_states_mass_mₑ": 6.0, "effective_density_of_valence_states_at_300_K_per_cm3": 3.7e+20, "valence_top_at": "zone-boundary point k = (0, 0.5, 0)", "distance_to_the_next_valence_band_eV": 0.06}, "ground_state": {"method": "r²SCAN+rVV10", "program": "dft", "energy_above_hull_meV_per_atom": 171, "magnetic_order": "none"}, "notes_on_the_results": {"notes": ["Holes, whose edge lies at the zone-boundary point k = (0, 0.5, 0): 2.74 mₑ along c, 16.6 along b and 170 normal to the bc plane, with a harmonic mean of 6.97. Their density-of-states mass, with all bands and valleys, is 5.96 mₑ. At the edge's own wavevector, the next band lies 0.22 eV lower. Among the states within 0.1 eV of the edge, that vertical distance falls to about 0.06 eV.", "The remaining notes are on the crystal's structure and ground state.", "Its volume ends 6% smaller than in the measured structure from which it began. The calculation leaves out thermal and zero-point expansion."], "on_the_method": {"known_error": "We have no test on crystals of molecules or on bands as narrow as its electrons' and holes', whose masses depend strongly on the functional, and whose real carriers often hop as small polarons."}}, "run_times": {"this_property": ["r²SCAN+rVV10 single point with band energies, 5 runs (76 atoms, 12 k-points): from 13 s (bands at 28 k-points) to 4.1 min (bands at 320 k-points) on 16 vCPUs, summing to 11 min.", "BoltzTraP2, band interpolation and Boltzmann transport (76 atoms, 9 bands, 243 irreducible k-points): 3 s on 4 vCPUs (AMD EPYC).", "Together these used 2.9 vCPU-hours."]}}